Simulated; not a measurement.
{"material": "amorphous In₄₁Si₂₄Sn₂₃Mg₁₂ oxide", "nominal_atomic_percent": {"In": 15.33, "Mg": 4.49, "O": 62.62, "Si": 8.97, "Sn": 8.6}, "how_its_cells_were_made": "The learned potential PET-MAD-S 1.6 cooled 6 melts of about 100 atoms (starting temperature 3700 to 4100 K) at 82 to 91 K/ps, with its pressure corrected to DFT's, to 45% of their starting temperature, and then to 300 K in a few ps. VASP, in r²SCAN+rVV10 without spin, then relaxed each glass's atoms and volume at 0 K. Springs kept the hot anions from pairing. So fast a quench leaves more disorder than a real glass has, and the composition may really crystallise or unmix.", "cell": "Number 6 of 6. One cell's values scatter about the glass's.", "atoms_in_the_cell": {"In": 14, "Mg": 4, "O": 61, "Si": 9, "Sn": 9}, "structure": {"method": "A learned potential's quench, last relaxed in r²SCAN+rVV10 by our DFT code.", "cubic_cell_side_angstrom": 10.898, "positions_angstrom": {"In": [[2.18, 1.52, 4.1], [5.75, 4.22, 6.96], [1.44, 3.58, 1.12], [6.49, 9.48, 6.16], [6.13, 10.37, 1.04], [10.78, 0.25, 6.79], [10.02, 2.69, 9.56], [5.26, 0.98, 8.78], [5.16, 8.61, 9.04], [1.08, 7.67, 6.48], [4.47, 3.89, 10.14], [3.38, 4.43, 4.35], [3.12, 10.3, 6.54], [6.32, 1.88, 3.75]], "Mg": [[3.41, 0.73, 0.7], [6.99, 8.05, 3.39], [10.27, 5.99, 10.67], [4.1, 7.0, 6.38]], "O": [[5.54, 9.13, 4.19], [8.47, 1.35, 10.33], [8.96, 5.92, 8.94], [0.1, 7.93, 2.07], [0.3, 5.26, 1.4], [8.45, 6.69, 0.54], [6.35, 2.34, 7.67], [3.71, 0.06, 4.55], [8.48, 8.69, 2.03], [1.01, 7.14, 10.14], [4.72, 5.32, 5.62], [2.1, 6.31, 3.7], [1.67, 10.69, 10.83], [1.8, 0.76, 2.19], [10.36, 10.45, 1.37], [7.15, 3.28, 5.3], [4.52, 10.83, 2.22], [3.27, 8.67, 2.93], [1.97, 3.41, 3.22], [5.69, 7.75, 7.21], [3.81, 3.66, 8.04], [10.16, 4.64, 3.94], [10.47, 0.75, 8.76], [0.42, 4.33, 9.86], [8.46, 3.96, 10.71], [3.09, 2.69, 0.28], [7.25, 6.06, 3.57], [7.12, 1.0, 2.0], [6.2, 8.27, 1.55], [6.71, 0.59, 5.3], [1.38, 3.07, 7.5], [10.5, 7.27, 4.81], [10.24, 9.11, 6.47], [2.46, 6.31, 7.3], [5.73, 2.19, 10.57], [7.81, 10.74, 7.76], [3.3, 2.7, 5.64], [9.53, 1.45, 5.71], [8.27, 5.52, 6.37], [9.14, 3.5, 7.79], [4.83, 10.47, 10.29], [1.52, 0.55, 5.74], [4.91, 3.38, 3.25], [4.52, 6.2, 3.09], [3.23, 8.18, 9.86], [7.5, 3.53, 2.57], [10.11, 8.99, 9.73], [10.84, 5.65, 7.25], [1.54, 9.45, 7.8], [0.13, 1.99, 0.56], [3.27, 1.14, 7.9], [5.93, 4.92, 8.87], [5.86, 4.94, 0.58], [8.02, 8.48, 5.06], [10.05, 9.67, 3.85], [2.89, 8.4, 5.71], [6.59, 7.48, 10.1], [2.95, 5.4, 9.9], [2.84, 6.75, 1.2], [5.02, 10.2, 7.53], [7.67, 9.58, 10.7]], "Si": [[9.31, 5.12, 7.56], [4.25, 9.84, 3.51], [2.58, 6.84, 10.53], [9.62, 8.65, 5.05], [7.54, 8.07, 0.58], [2.89, 2.56, 7.22], [9.99, 9.17, 2.3], [0.69, 0.54, 1.05], [3.21, 7.08, 2.73]], "Sn": [[0.16, 6.21, 3.11], [8.91, 10.52, 9.43], [8.35, 4.7, 4.55], [1.56, 4.89, 8.31], [7.33, 5.58, 10.07], [1.16, 9.15, 9.67], [7.44, 2.51, 0.7], [7.86, 1.67, 6.6], [5.97, 4.94, 2.53]]}}, "density": {"method": "The volume that VASP's r²SCAN+rVV10 gave after the learned potential's quench.", "known_error": "It was 4% from the measured density (root mean square) in 45 oxide glasses and dense films.", "g_per_cm3": 5.13}, "thermal_conductivity": {"method": "Calculated by the harmonic theory of Allen and Feldman, in r²SCAN+rVV10 without spin, by our plane-wave PAW DFT code. That relaxed the cell's atoms again at its volume, to 0.003 eV/Å, and found its force constants by perturbation theory, at 500 eV and Γ. They were interpolated to 4×4×4 wavevectors, with the long-ranged forces of the Born charges. A mode's diffusivity sums its couplings to the others by the heat flux, and we gave that sum's delta function a Gaussian's standard deviation of 1.2 meV, which is four spacings of the lower half of the modes. The modes have Bose–Einstein statistics, and the structure is frozen at every temperature. Anharmonicity, the long free paths of sound waves, any electrons' heat and a film's interfaces are left out.", "known_error": "It usually reads low, and it failed its check on films. For about 55 bulk oxide glasses at room temperature, it gave a median 0.8 of the measured value, and 0.65 to 1.1 for eight in ten. About a quarter of those were measured as diffusivities, which we multiplied by our own heat capacities. For 19 oxide and nitride films the median was 0.8 too, but that range was 0.5 to 1.6, and it predicted the changes between one laboratory's films no better than assuming none. In–Zn and In–Ga–Zn oxides read 0.45 to 0.75, and no oxide of Hf or Zr could be checked. Other temperatures are nearly unchecked, and the cold values can be much lower still, as Si₃N₄'s was at 100 K.", "at_300_k_w_per_m_k": 0.625, "along_x_y_and_z_at_300_k_w_per_m_k": [0.586, 0.628, 0.661], "by_temperature_w_per_m_k": {"100 K": 0.359, "150 K": 0.467, "200 K": 0.539, "250 K": 0.59, "300 K": 0.625, "400 K": 0.67, "500 K": 0.695, "600 K": 0.71}}, "dielectric_response": {"method": "Perturbation theory in r²SCAN+rVV10 by our DFT code, on a shifted 2×2×2 mesh, with the ions' part from the harmonic modes at Γ. One soft mode can dominate that part in a cell.", "known_error": "These weren't themselves checked against measurements. In 356 oxide cells both constants were a median 2% above those of a method in VASP, whose static constant erred by about 25% against measured oxides. That one was 1.6 to 1.8 times too high for five of nine films with much La or Zr, and only 0.4 to 0.6 of the four highest measured constants, those of Nb₂O₅, SrTa₂O₆, LaLuO₃ and a bismuth borate.", "electronic_dielectric_constant": 3.48, "static_dielectric_constant": 11.8, "mean_born_charges_e": {"In": 3.18, "Mg": 2.14, "O": -1.92, "Si": 3.33, "Sn": 3.77}}, "run_times": ["r²SCAN+rVV10 relaxation, perturbation theory with a field and Allen–Feldman sums in our DFT code (97 atoms): 520 s on 16 vCPUs (AMD EPYC)."]}